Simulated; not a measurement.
{"material": "amorphous SiO₂/largely crystalline HfO₂ with an oxide layer of 75% Ta and 25% Pm", "family": "dipole layers between amorphous silica and largely crystalline hafnia", "design": {"dopant": "Pm", "codopant": "Ta", "share": 75}, "added_cations_1e14_per_cm2": {"Pm": 1.81, "Ta": 5.44}, "method": "Learned potentials made this structure. NEP89 quenched the two films, and PET-MAD relaxed them, and then, with every mass set to 25 u, melted the middle of the stack at 5000 K, held it at 3200 K for 4.5 ps, cooled it to 1400 K in 9 ps and then to 100 K, and relaxed it. r²SCAN in our DFT code at 500 eV (PAW, Γ point, dipole correction) then relaxed it for up to 12 steps, towards 0.12 eV/Å. Atoms tagged 0 stayed where the potentials put them, and those tagged 2 moved as one body. The undoped stacks' and crystalline oxides' values were calculated beforehand in our DFT code, with the same PAW files. A threshold shift is the vacuum step of a blank, which is the same stack with a layer of HfO₂, less this stack's. The learned potential is poor for open 4f shells, so it melted La in place of Pm, and only the DFT relaxation tells the two apart. There Pm is trivalent, with its 4f electrons held in the core, so their levels are left out of the gap.", "check_against_measurements": "This method missed its check: for six elements, differences between mean shifts were 0.32 V off, where 0.25 was allowed and predicting no change gives 0.44. That supports a large change's direction, and not its size. The other quantities are unchecked. No measured shift was compared for Pm.", "limits": "There is no silicon channel, gate metal or fixed charge, and the layer was put at the interface by hand. The potentials have no explicit long-range electrostatics. PET-MAD's energies favour large dipoles more than r²SCAN's do, so it probably exaggerates differences between layers. The slab's free faces can set its gap. The melt's height is fixed by an assumed volume for each oxide, which the added thickness mostly repeats.", "note": "This is one small glass. Its step scatters from glass to glass by 0.6 to 1.2 V, depending on the layer, so only the mean of many is a prediction. A state's shares are as our DFT code divides it among the atoms, and another division would give other shares.", "caution": "Some of these results are doubtful; see the notes after them.", "zero_of_the_shifts": "The blank only adds HfO₂ to HfO₂, which should shift nothing, yet its vacuum step lies 0.26 ± 0.05 V from that of the stack with no layer, for an unknown cause. So the zero of these shifts is unsure by about that much, and those from the blank were mostly more negative than the measured ones. This layer's mean shift is negative from the blank and positive from the stack with no layer, so the calculation doesn't show which way it moves a threshold.", "threshold_shift_of_all_cells_V": {"mean": -0.23, "standard_error": 0.068, "cells": 128, "mean_from_the_stack_with_no_layer": 0.035}, "r2SCAN": {"vacuum_step_hafnia_less_silica_eV": -2.364, "slab_gap_eV": 3.378, "highest_filled_state_shares": {"O": 0.95, "Si": 0.04, "Hf": 0.0, "Ta": 0.0, "Pm": 0.01}, "lowest_empty_state_shares": {"O": 0.38, "Si": 0.0, "Hf": 0.17, "Ta": 0.45, "Pm": 0.0}, "threshold_shift_V": 0.746, "largest_force_left_eV_per_angstrom": 0.102, "dopants": {"Pm": {"effective_coordination_number": 4.85, "oxygen_bond_angstrom": 2.318, "share_of_its_oxygens_on_Si": 0.22, "share_of_its_oxygens_on_Hf": 0.44}, "Ta": {"effective_coordination_number": 4.78, "oxygen_bond_angstrom": 1.926, "share_of_its_oxygens_on_Si": 0.15, "share_of_its_oxygens_on_Hf": 0.62}}, "Si_O_Si_bridges": 43, "oxygens_on_one_Si": 10, "O_O_bonds": 0}, "structure_from_the_learned_potentials": {"cell_angstrom": [10.5, 10.5, 30.0], "elements": "O O O O Si O Si O O O O O Si O O Si Si Si O Si Si O O O Si O Si O O Si O O O Si O O O O O Si Si O O Si O O O O O Si Si O O O O O O Si Si O Si O O O Si Si O O Si O O Si O O Hf Hf O O O O O O O O O Hf Hf O Hf O Hf Hf Hf Hf O O Hf O Hf O O O O O O O O Hf Hf O Hf Hf Hf O O O Hf O O O O O O Hf O Hf O O O O O O Hf Hf O O O Hf O O O O Hf Hf O O O O O Ta O Ta Ta Pm O Ta Ta O O O O O O O O O O Pm Ta O", "tags": "10110000110111101011100100001110110111110001000101110100000011100101001011211212112221121211122221221211121222221122222121121111121221211112221211111111111111111111111111", "positions_angstrom": [[4.416, 8.576, 9.909], [8.443, 6.073, 7.996], [5.797, 3.502, 11.552], [5.159, 9.705, 12.189], [9.724, 2.888, 8.477], [2.887, 0.908, 8.182], [4.263, 3.494, 7.149], [10.034, 6.24, 5.986], [0.857, 9.388, 10.193], [1.477, 0.201, 12.324], [4.219, 4.968, 6.483], [9.468, 6.402, 10.639], [3.536, 1.755, 9.428], [5.347, 6.093, 10.35], [9.149, 6.402, 13.368], [7.697, 0.242, 6.007], [1.75, 1.795, 12.033], [8.454, 5.959, 6.363], [2.503, 9.139, 17.251], [2.55, 6.537, 12.406], [6.312, 4.971, 10.937], [3.634, 6.554, 8.344], [2.22, 6.694, 6.18], [0.302, 2.517, 11.882], [1.938, 1.7, 7.095], [7.77, 4.581, 5.772], [6.352, 8.117, 6.266], [4.83, 7.526, 6.122], [7.504, 4.722, 9.875], [5.212, 9.841, 10.579], [4.38, 3.764, 15.346], [3.028, 2.708, 6.393], [8.916, 8.801, 9.157], [8.885, 5.468, 9.44], [8.655, 2.882, 7.29], [9.232, 1.988, 9.736], [4.749, 6.696, 18.845], [2.989, 7.88, 13.155], [2.521, 2.055, 10.643], [9.393, 1.884, 11.351], [7.491, 9.409, 8.65], [9.236, 10.458, 5.563], [0.541, 7.594, 8.081], [0.272, 9.803, 11.667], [6.641, 9.567, 5.534], [3.904, 3.24, 8.742], [10.012, 4.357, 9.112], [6.73, 9.783, 10.016], [6.643, 8.289, 7.849], [4.086, 6.995, 9.832], [7.04, 3.623, 12.691], [10.359, 8.371, 12.222], [7.672, 0.173, 7.641], [7.528, 3.928, 17.187], [0.144, 10.117, 7.848], [0.609, 8.67, 5.68], [5.844, 3.1, 6.978], [0.024, 8.908, 8.929], [0.727, 7.261, 6.48], [7.322, 1.73, 5.455], [10.074, 6.769, 12.144], [2.6, 2.464, 13.253], [2.895, 6.613, 10.831], [1.306, 0.767, 5.923], [0.179, 10.134, 6.218], [2.464, 10.472, 16.319], [0.671, 2.4, 7.896], [8.218, 2.669, 12.127], [3.73, 6.478, 6.747], [7.495, 7.1, 5.72], [4.67, 0.778, 10.032], [7.357, 3.101, 6.361], [5.277, 0.502, 18.601], [7.233, 5.104, 19.801], [7.288, 7.054, 24.117], [0.711, 3.627, 20.398], [8.308, 9.423, 16.768], [8.436, 1.805, 24.545], [4.881, 1.753, 20.873], [8.762, 3.556, 22.732], [10.267, 10.481, 19.024], [10.142, 8.703, 20.924], [3.186, 5.301, 24.543], [0.788, 3.552, 22.539], [0.749, 8.804, 24.498], [3.648, 1.718, 18.906], [9.017, 1.677, 19.122], [8.437, 8.803, 24.545], [6.111, 3.557, 20.435], [6.037, 3.557, 22.532], [3.474, 5.249, 19.467], [3.46, 8.522, 18.856], [6.239, 7.091, 20.327], [7.288, 3.555, 24.119], [3.192, 8.808, 24.542], [5.996, 8.806, 24.486], [4.628, 8.807, 23.012], [4.905, 5.316, 20.959], [9.88, 8.805, 23.023], [3.191, 1.805, 24.541], [10.103, 5.502, 16.836], [3.508, 3.555, 22.724], [6.17, 9.663, 15.186], [2.955, 10.414, 19.522], [4.918, 8.777, 20.597], [3.512, 7.055, 22.732], [1.274, 3.461, 15.521], [4.627, 1.807, 23.012], [7.291, 0.053, 24.118], [0.747, 1.806, 24.5], [9.879, 1.806, 23.024], [2.041, 3.553, 24.122], [6.202, 0.072, 20.377], [2.031, 8.514, 20.535], [8.76, 7.058, 22.727], [5.991, 5.306, 24.489], [2.041, 7.055, 24.123], [6.038, 7.053, 22.53], [0.79, 7.058, 22.538], [7.383, 2.004, 20.274], [3.511, 0.057, 22.725], [1.972, 4.063, 18.492], [5.385, 7.28, 14.551], [2.046, 0.054, 24.124], [7.532, 7.358, 18.788], [8.858, 8.819, 19.326], [8.921, 1.627, 17.106], [10.155, 1.791, 20.901], [10.129, 5.41, 20.934], [0.744, 5.309, 24.49], [10.043, 7.108, 18.954], [8.434, 5.307, 24.542], [4.625, 5.304, 23.014], [8.428, 5.601, 18.062], [5.995, 1.808, 24.486], [7.627, 10.45, 18.858], [2.058, 5.301, 20.841], [4.477, 8.991, 13.923], [9.434, 9.393, 14.396], [8.764, 0.055, 22.732], [0.79, 0.054, 22.543], [6.039, 0.054, 22.532], [1.192, 0.041, 20.469], [9.875, 5.308, 23.018], [2.594, 5.647, 15.933], [3.358, 10.201, 15.008], [4.656, 3.61, 18.956], [6.925, 3.432, 14.288], [6.249, 1.46, 16.422], [6.384, 10.05, 17.006], [2.952, 1.314, 17.117], [9.551, 0.117, 15.695], [0.842, 6.961, 20.379], [5.206, 5.957, 16.274], [9.468, 0.283, 11.645], [2.874, 3.938, 14.418], [1.263, 4.753, 16.847], [2.042, 2.049, 20.203], [9.784, 3.555, 18.958], [7.427, 8.831, 20.776], [5.212, 8.71, 17.508], [0.89, 0.252, 15.953], [1.008, 6.062, 12.419], [7.078, 5.263, 12.377], [7.446, 6.36, 16.467], [3.29, 5.27, 13.166], [8.788, 1.535, 14.702], [7.871, 7.685, 14.599], [7.595, 2.568, 15.897], [2.189, 6.768, 18.808]]}, "structure_after_r2SCAN": {"cell_angstrom": [10.5, 10.5, 30.0], "elements": "O O O O Si O Si O O O O O Si O O Si Si Si O Si Si O O O Si O Si O O Si O O O Si O O O O O Si Si O O Si O O O O O Si Si O O O O O O Si Si O Si O O O Si Si O O Si O O Si O O Hf Hf O O O O O O O O O Hf Hf O Hf O Hf Hf Hf Hf O O Hf O Hf O O O O O O O O Hf Hf O Hf Hf Hf O O O Hf O O O O O O Hf O Hf O O O O O O Hf Hf O O O Hf O O O O Hf Hf O O O O O Ta O Ta Ta Pm O Ta Ta O O O O O O O O O O Pm Ta O", "tags": "10110000110111101011100100001110110111110001000101110100000011100101001011211212112221121211122221221211121222221122222121121111121221211112221211111111111111111111111111", "positions_angstrom": [[4.319, 8.58, 9.883], [8.443, 6.073, 7.996], [5.718, 3.452, 11.292], [4.992, 9.696, 12.132], [9.724, 2.888, 8.477], [2.887, 0.908, 8.182], [4.263, 3.494, 7.149], [10.034, 6.24, 5.986], [0.838, 9.303, 10.227], [1.437, 0.156, 12.302], [4.219, 4.968, 6.483], [9.401, 6.492, 10.582], [3.517, 1.766, 9.423], [5.404, 6.18, 10.329], [9.054, 6.234, 13.276], [7.697, 0.242, 6.007], [1.682, 1.747, 12.0], [8.454, 5.959, 6.363], [1.773, 8.805, 16.981], [2.402, 6.413, 12.291], [6.269, 4.963, 10.868], [3.634, 6.554, 8.344], [2.22, 6.694, 6.18], [0.227, 2.467, 11.889], [1.938, 1.7, 7.095], [7.77, 4.581, 5.772], [6.352, 8.117, 6.266], [4.83, 7.526, 6.122], [7.533, 4.733, 9.911], [5.147, 9.837, 10.53], [4.0, 3.772, 15.454], [3.028, 2.708, 6.393], [8.914, 8.825, 9.165], [8.893, 5.481, 9.426], [8.655, 2.882, 7.29], [9.213, 1.975, 9.721], [3.939, 6.379, 18.578], [2.664, 7.839, 12.952], [2.468, 2.033, 10.625], [9.33, 1.832, 11.331], [7.491, 9.409, 8.65], [9.236, 10.458, 5.563], [0.541, 7.594, 8.081], [0.231, 9.736, 11.68], [6.641, 9.567, 5.534], [3.904, 3.24, 8.742], [10.012, 4.357, 9.112], [6.681, 9.749, 10.009], [6.643, 8.289, 7.849], [4.072, 6.989, 9.818], [6.816, 3.438, 12.549], [10.318, 8.334, 12.315], [7.672, 0.173, 7.641], [6.91, 3.47, 17.024], [0.144, 10.117, 7.848], [0.609, 8.67, 5.68], [5.844, 3.1, 6.978], [0.024, 8.908, 8.929], [0.727, 7.261, 6.48], [7.322, 1.73, 5.455], [9.979, 6.744, 12.114], [2.517, 2.385, 13.242], [2.915, 6.439, 10.772], [1.306, 0.767, 5.923], [0.179, 10.134, 6.218], [1.746, 10.132, 16.025], [0.671, 2.4, 7.896], [8.116, 2.598, 12.089], [3.73, 6.478, 6.747], [7.495, 7.1, 5.72], [4.659, 0.796, 10.013], [7.357, 3.101, 6.361], [4.42, 0.057, 18.347], [6.433, 4.757, 19.556], [6.475, 6.689, 23.835], [-0.066, 3.276, 20.117], [7.704, 8.991, 16.718], [7.623, 1.439, 24.263], [4.074, 1.38, 20.604], [7.949, 3.191, 22.45], [9.469, 10.138, 18.754], [9.342, 8.336, 20.625], [2.373, 4.936, 24.261], [-0.025, 3.186, 22.258], [-0.064, 8.439, 24.216], [2.832, 1.353, 18.642], [8.22, 1.354, 18.849], [7.624, 8.437, 24.264], [5.31, 3.207, 20.157], [5.224, 3.191, 22.251], [2.695, 4.895, 19.186], [2.646, 8.195, 18.616], [5.466, 6.727, 20.04], [6.475, 3.189, 23.837], [2.379, 8.443, 24.26], [5.182, 8.441, 24.205], [3.815, 8.441, 22.73], [4.097, 4.965, 20.68], [9.066, 8.44, 22.741], [2.378, 1.44, 24.259], [9.408, 5.191, 16.563], [2.694, 3.189, 22.442], [5.791, 9.4, 14.998], [2.123, 10.063, 19.282], [4.106, 8.424, 20.331], [2.699, 6.69, 22.45], [0.856, 3.395, 15.306], [3.814, 1.441, 22.73], [6.478, -0.312, 23.837], [-0.066, 1.441, 24.218], [9.066, 1.44, 22.742], [1.228, 3.188, 23.84], [5.374, -0.288, 20.112], [1.236, 8.129, 20.238], [7.947, 6.692, 22.445], [5.178, 4.94, 24.207], [1.228, 6.689, 23.841], [5.225, 6.688, 22.249], [-0.023, 6.692, 22.256], [6.575, 1.665, 19.993], [2.698, -0.308, 22.443], [1.186, 3.735, 18.214], [4.928, 7.137, 14.264], [1.233, -0.311, 23.842], [6.73, 6.965, 18.482], [8.058, 8.46, 18.968], [8.224, 1.188, 16.842], [9.352, 1.428, 20.624], [9.322, 5.053, 20.656], [-0.07, 4.944, 24.209], [9.243, 6.737, 18.671], [7.62, 4.942, 24.26], [3.812, 4.939, 22.732], [7.713, 5.203, 17.786], [5.182, 1.442, 24.204], [6.812, 10.137, 18.613], [1.265, 4.96, 20.555], [4.12, 8.924, 13.74], [8.536, 8.918, 14.169], [7.951, -0.311, 22.451], [-0.023, -0.312, 22.261], [5.226, -0.311, 22.25], [0.357, -0.311, 20.196], [9.062, 4.943, 22.736], [2.08, 5.584, 15.806], [2.876, 9.957, 14.896], [3.839, 3.233, 18.72], [6.401, 3.098, 14.056], [5.498, 1.118, 16.263], [5.724, 9.71, 16.812], [2.062, 0.985, 16.887], [8.809, -0.368, 15.442], [0.024, 6.598, 20.094], [4.534, 6.068, 16.13], [9.432, 0.229, 11.622], [2.565, 3.884, 14.4], [0.654, 4.674, 16.631], [1.237, 1.698, 19.934], [8.988, 3.224, 18.724], [6.624, 8.466, 20.453], [4.516, 8.332, 17.144], [0.191, -0.232, 15.501], [0.874, 5.936, 12.236], [6.861, 5.132, 12.429], [6.785, 5.906, 16.161], [3.092, 5.198, 13.166], [8.006, 1.051, 14.484], [7.294, 7.043, 14.249], [6.888, 2.162, 15.684], [1.354, 6.382, 18.477]]}, "notes_on_the_results": {"known_limit": "Where our DFT code holds a lanthanide's 4f shell in the core, it uses pslibrary's PAW files with an added f projector. That projector was set by agreement with VASP, so a repeat in VASP isn't wholly independent. "}, "run_times": ["melt and quench of 2 cells with the learned potential PET-MAD, 64 runs (170 atoms): 2,063 to 6,745 s each on 4 vCPUs (AMD EPYC, Intel Xeon).", "r²SCAN relaxation in our DFT code, 128 runs (170 atoms): 132 to 729 s each on 16 vCPUs (AMD EPYC, Intel Xeon).", "HSE06 single point in our DFT code, 4 runs (170 atoms): 686 to 1,830 s each on 16 vCPUs (AMD EPYC, Intel Xeon)."]}